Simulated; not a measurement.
{"formula": "Cu2Ru3O8", "space_group": "C2/m", "property": "a calculation that gave no result", "of": {"calculation": "the phonons' Boltzmann equation", "settings": {"functional": "r2SCAN", "temperature": 300, "grain": 100}}, "method": {"name": "the phonons' Boltzmann equation, for the crystal as relaxed in r²SCAN", "program": "dft"}, "notes": ["Those differ slightly, which adds to the error of any difference between the runs, and can by itself fail a check.", "The remaining notes are on the crystal's structure and ground state.", "r²SCAN binds monovalent Cu in oxides too weakly against divalent Cu and the metal, by about 0.1 eV for each Cu atom in our test against measurement. So it makes Cu₂O unstable against CuO and Cu, though the real one is stable.", "Without a U, r²SCAN can turn an insulating oxide or halide with moments into a metal.", "r²SCAN can give a metal moments that are too large, or that the real one lacks, and can choose the wrong order."], "caution": "The crystal's structure or ground state is in some doubt; see the notes after the results.", "structure": {"cell": {"a": 9.773, "b": 5.572, "c": 5.264, "beta": 101}, "sites": [["Cu", "4i", 0.2814, 0, 0.9325], ["Ru", "2a", 0, 0, 0], ["Ru", "4h", 0, 0.2812, 0.5], ["O", "4i", 0.0968, 0, 0.3697], ["O", "4i", 0.3734, 0, 0.6202], ["O", "8j", 0.1186, 0.2421, 0.857]], "relaxed_in": "r²SCAN", "starting_structure": "a calculated one from the Open Quantum Materials Database"}, "ground_state": {"method": "r²SCAN", "program": "dft", "energy_above_hull_meV_per_atom": 109, "magnetic_order": "antiferromagnetic"}, "notes_on_the_results": {"notes": ["The conductivity isn't settled, since in 2 of the first 2 pairs of displaced supercells the electrons settled with other magnetic moments than the crystal's at rest. The supercells have other k-points and another smearing than the ground state, which can change a metal's moments too.", "The remaining notes are on the crystal's structure and ground state.", "In its magnetic order, a distortion strains the crystal by up to 1.4% and shifts atoms by up to 0.04 Å, which is averaged out in the structure that is given.", "The ground state leaves out spin–orbit coupling, which is strong on Ru, and can change or remove the moments, and with them the order and any gap."]}, "run_times": {"this_calculation": ["Drawing of randomly displaced supercells: 3 s on 4 vCPUs (Intel Xeon).", "r²SCAN single point, with its SCF unconverged (130 atoms, 18 k-points, spin-polarised): 95 min on 16 vCPUs (AMD EPYC).", "r²SCAN single point (130 atoms, 18 k-points, spin-polarised): 2.4 h on 32 vCPUs (Intel Xeon).", "r²SCAN single point, 3 runs (spin-polarised): from 4.1 min (78 atoms, 3×3×3 k-mesh) to 11 min (130 atoms, 18 k-points) on 16 vCPUs (AMD EPYC), summing to 21 min.", "Together these used 108 vCPU-hours."]}}